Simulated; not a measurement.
{"formula": "Sb16Se3", "space_group": "R-3m", "property": "surface energy and work function", "of": {"face": "(0 0 0 1)", "terminations": ["Sb, with Sb at 1.54 Å, Sb at 3.91 Å, Sb at 5.44 Å and Sb at 7.77 Å beneath it as cut", "Se, with Sb at 1.44 Å beneath it as cut"]}, "method": {"name": "r²SCAN+rVV10 on a slab", "program": "dft", "known_error": "In our r²SCAN tests, work functions were 0.2 eV too low on average and up to 0.7 (37 faces of 16 crystals), and five elements' mean surface energies within 21% of measurement; compounds' are untested."}, "notes": ["The surface stress is rough: in our test on one face of a metal, it went from 0.8 to 1.9 N/m with the mesh and the thickness.", "Layers, chains or molecules can stay where the learned potential left them, with forces under the limit, so the outer atoms' moves are unsure.", "The cut breaks only long contacts, 19.0 Sb–Se (3.41 Å) per nm², for the two new faces together.", "The slab's two sides differ, so its energy and stress are their means, and any pair of numbers is in the order of the terminations.", "The slab is bare and stoichiometric. A learned potential (PET-OMat) chose its cut and starting positions, from which r²SCAN+rVV10 relaxed it, with its middle held. A reconstruction may have been missed, and no other thickness was tried.", "The values leave out spin–orbit coupling."], "caution": "The crystal's structure or ground state is in some doubt; see the notes after the results.", "structure": {"cell": {"a": 4.266, "c": 107.559}, "sites": [["Sb", "6c", 0, 0, 0.0515], ["Sb", "6c", 0, 0, 0.1021], ["Sb", "6c", 0, 0, 0.1595], ["Sb", "6c", 0, 0, 0.2096], ["Sb", "6c", 0, 0, 0.2675], ["Sb", "6c", 0, 0, 0.3173], ["Sb", "6c", 0, 0, 0.4211], ["Sb", "6c", 0, 0, 0.4713], ["Se", "3a", 0, 0, 0], ["Se", "6c", 0, 0, 0.3628]], "relaxed_in": "r²SCAN+rVV10", "starting_structure": "a guess, made by putting other elements into another crystal's structure, and relaxing or resizing it with learned potentials", "slab": {"atoms": 19, "thickness_A": 35.9, "surface_cell": {"a": 4.27, "b": 4.27, "gamma": 120.0}}}, "values": {"mean_surface_energy_J_per_m2": 0.24, "work_function_eV": [4.24, 5.11], "mean_tensile_surface_stress_averaged_over_directions_N_per_m": 0.8, "outer_atoms_move_out_from_slab_middle_A": [{"Sb": -0.02}, {"Se": 0.01}]}, "ground_state": {"method": "r²SCAN+rVV10", "program": "dft", "energy_above_hull_meV_per_atom": 13, "magnetic_order": "none"}, "notes_on_the_results": {"notes": ["The remaining notes are on the crystal's structure and ground state.", "The ground state's bands, in r²SCAN+rVV10, touch or overlap only slightly, and that functional can close a real gap."]}, "run_times": {"this_property": ["The learned potential PET-OMat, first guess at the structure, which DFT may not use (19 atoms): 7 s on 4 vCPUs (AMD EPYC).", "The learned potential PET-OMat, screening and relaxations of candidate slabs, 4 runs: from 78 s (at most 112 atoms, 1 face) to 5.5 min (at most 112 atoms, 14 faces) on 16 vCPUs, summing to 12 min.", "r²SCAN+rVV10 relaxation in a fixed cell, 4 runs (cell with vacuum): from 34 s (19 atoms, 81 k-points, 6 steps) to 6.5 min (57 atoms, 9 k-points, 15 steps) on 16 vCPUs (AMD EPYC), summing to 12 min.", "r²SCAN+rVV10 single point, 7 runs: from 18 s (19 atoms, 169 k-points, cell with vacuum) to 3.6 min (76 atoms, 26 k-points, cell with vacuum) on 16 vCPUs (AMD EPYC), summing to 14 min.", "Together these used 10 vCPU-hours.", "These runs were for 4 cuts of its faces together."]}}